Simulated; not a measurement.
{"formula": "Cu2C5NH4SCl", "space_group": "Pc", "property": "surface energy and band edges", "of": {"face": "(1 0 0)", "terminations": ["H, with H at 0.24 Å and C at 0.44 Å beneath it as cut", "CuCl, with H at 0.88 Å beneath it as cut"]}, "method": {"name": "r²SCAN on a slab", "program": "dft"}, "notes": ["The cut breaks 2.2 Cu–Cl (2.68 Å) and 2.2 Cu–S (2.19 Å) bonds per nm², for the two new faces together.", "The slab's two sides differ, so its energy and stress are their means, and any pair of numbers is in the order of the terminations.", "The slab is bare and stoichiometric. A learned potential (PET-OMat) chose its cut.", "The remaining notes are on the crystal's structure and ground state.", "r²SCAN binds monovalent Cu in halides too weakly against divalent Cu and the metal, by 0.3 to 0.5 eV for each Cu atom in our tests against measurement. So it makes the real CuCl, CuBr and CuI unstable, and halides with less Cu too stable.", "r²SCAN puts Cu's and Ag's filled d levels too high, so such a compound's gap is typically 0.6 to 1.1 eV too narrow, and can close."], "caution": "Some of these results are doubtful; see the notes after them.", "values": {"mean_surface_energy_J_per_m2": null, "ionisation_energy_eV": null, "electron_affinity_eV": null}, "structure": {"cell": {"a": 3.882, "b": 7.864, "c": 11.383, "beta": 93.38}, "sites": [["N", "2a", 0, 0.2399, 0], ["H", "2a", 0.1807, 0.3729, 0.3918], ["H", "2a", 0.217, 0.3178, 0.8479], ["H", "2a", 0.7166, 0.4919, 0.2127], ["H", "2a", 0.7776, 0.1915, 0.1576], ["Cu", "2a", 0.0265, 0.0065, 0.468], ["Cu", "2a", 0.4407, 0.1248, 0.6734], ["C", "2a", 0.0864, 0.466, 0.4523], ["C", "2a", 0.1075, 0.3621, 0.9281], ["C", "2a", 0.83, 0.4592, 0.131], ["C", "2a", 0.8628, 0.2908, 0.1001], ["C", "2a", 0.9465, 0.4146, 0.5568], ["S", "2a", 0.9274, 0.199, 0.6001], ["Cl", "2a", 0.4499, 0.0492, 0.3305]], "relaxed_in": "r²SCAN", "starting_structure": "a measured one from the Crystallography Open Database", "slab": {"atoms": 140, "thickness_A": 19.4, "surface_cell": {"a": 7.86, "b": 11.38, "gamma": 90.0}}}, "ground_state": {"method": "r²SCAN", "program": "dft", "energy_above_hull_meV_per_atom": 238, "magnetic_order": "none"}, "notes_on_the_results": {"notes": ["As cut, the slab has an electric field inside, from a polar cut or from charge that passes between its sides, and it wasn't relaxed. Another termination of this face needn't have one. Such a field tilts a slab's levels, and makes its energy depend on its thickness. So its figures are unreliable, and none is given as a value."], "on_the_method": {"known_error": "None applies, since it gives no value."}}, "run_times": {"this_property": ["The learned potential PET-OMat, first guess at the structure, which DFT may not use (28 atoms): 10 s on 4 vCPUs (Intel Xeon).", "The learned potential PET-OMat, screening and relaxations of candidate slabs, 6 runs (at most 128 atoms): from 2.2 min (1 face) to 16 min (14 faces) on 16 vCPUs (AMD EPYC), summing to 34 min.", "r²SCAN single point, 20 runs: from 21 s (56 atoms, 3×3×3 k-mesh) to 11 min (140 atoms, 35 k-points, cell with vacuum) on 16 vCPUs, summing to 54 min.", "r²SCAN single point, 5 runs (28 atoms): from 23 s (42 k-points) to 38 s (48 k-points) on 4 vCPUs (Intel Xeon), summing to 2.4 min.", "r²SCAN relaxation in a fixed cell, 2 runs (10 k-points, cell with vacuum): 48 s (84 atoms, 14 steps) and 66 s (56 atoms, 10 steps) on 16 vCPUs.", "r²SCAN single point with band energies (84 atoms, 12 k-points, bands at 26 k-points, cell with vacuum): 62 s on 16 vCPUs (Intel Xeon).", "r²SCAN single point with band energies, 2 runs (28 atoms, bands at 1 k-point): 18 s (24 k-points) and 19 s (30 k-points) on 4 vCPUs (Intel Xeon).", "HSE06 single point with band energies (28 atoms, 24 k-points, bands at 4 k-points): 65 s on 16 vCPUs (Intel Xeon).", "HSE06 single point (56 atoms, 8 k-points, cell with vacuum): 3.0 min on 16 vCPUs (Intel Xeon).", "Together these used 26 vCPU-hours.", "These runs were for 9 cuts of its faces together."]}}